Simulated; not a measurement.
{"material": "HfO2 with Cd on 9.38% of the cation sites and compensating vacancies on 4.69% of the O sites, stress-free", "wanted": "its permittivity, stiffness and piezoelectric constants", "series": ["HfO2 with 3 X on cation sites and 3 anion vacancies, in a cell of 32 formula units, stress-free: the element X changes", "Fluorite oxides with 3 Cd on cation sites and 3 anion vacancies, in a cell of 32 formula units, stress-free: the host changes", "HfO2 with n Cd on cation sites and n anion vacancies, in a cell of 32 formula units, stress-free: the number n changes"], "method": "Plane-wave PAW DFT in our DFT code, at 0 K, in a neutral periodic cell of 32 formula units, Hf29Cd3O61, with a smooth cutoff centred at 570 eV (510 in HSE06). Structures were searched with the learned potential PET-MAD, and relaxed on the forces of r²SCAN+rVV10. The cations are in one fixed quasi-random arrangement. Vacancies and guest anions are on the lowest sites that a search of each stress-free phase found. The search for the tetragonal phase leans against forms in which Hf and Zr lose their eighth bond, so such a form can lie lower. The cell's edges are relaxed and its angles held, but for the monoclinic one. Values in r²SCAN, PBEsol, LDA and HSE06 are each relaxed again in that functional, on its own lattice. Gaps are between the last filled and the first empty level on four k-points that include Γ, after a search for lower electronic states. Optical permittivities and Born charges are by perturbation theory, on k-points that our DFT code refines. The ions' harmonic response, the stiffness and the Berry phases are by finite differences on the k-point (¼, ¼, ¼), and in HSE06 on those four points.", "definitions": "Permittivities are relative and at fixed strain, stiffnesses are at fixed field, and piezoelectric constants are the proper ones. All are those of one domain, with no part from moving walls, hopping defects or a change of phase. Axes 1, 2 and 3 are x, y and z, which lie along or near each cell's a, b and c. In the polar phase a is the long axis, and c points along the polarisation as counted from the fluorite structure. The tetragonal phase has a cell like the fluorite's, and its fourfold axis is that of its largest shift, which is usually a. d33f is along c, with the plane across it clamped. A mean is a third of the trace. The effective polar frequency is that at which one vibration with all the Born charges' strength would give the ions' part of the permittivity. The shifts are means along axis 3, for a field or a strain along it, and linearity is tested only there. Coordinations are Hoppe's effective ones.", "known_errors": ["Mean errors of r²SCAN+rVV10 against measurements at room temperature, with marks that were set beforehand: monoclinic and polar fluorites' static permittivity, 17% on 4 values (mark 25%); bulk yttria-stabilised zirconia's static permittivity, 21% on 4 values (mark 20%) and 44% on 1 change with doping, which misses; doped tetragonal and cubic films' static permittivity, 41% on 6 values (mark 25%), which misses; yttria-stabilised zirconia's optical permittivity, 9% on 1 value (mark 10%).", "For HfO2 and its alloys alone, the sizes were off by these amounts: static permittivity −31 to +145% (8 values).", "For ZrO2 and its alloys alone, the sizes were off by these amounts: static permittivity −11 to +27% (6 values); optical permittivity +9% (1 value).", "Laboratories differ by up to about half on these permittivities. Stiffnesses, piezoelectric constants, strained films and uncompensated vacancies weren't checked against measurements.", "Against denser k-meshes, in one or two doped cells, the semilocal permittivities, stiffnesses and e33 moved by 0.2% at most, and the shears' e by under 2%, but the one k-point splits tetragonal HfO2's two equal principal values by up to 6%.", "In 16 polar cells VASP, along our DFT code's patterns of shifts, differed on average by 2.9% in the ions' part of ε33, 3.7% in e33 and 0.6% in C33.", "In 3 doped hafnias, the standard deviation between two or three quasi-random arrangements was 0 to 2% in the monoclinic phase's mean static permittivity, 1 to 5% in the polar one's, 18 to 39% in the tetragonal one's and 7 to 43% in e33.", "In 5 doped zirconias, the standard deviation between two or three quasi-random arrangements was 0 to 1% in the monoclinic phase's mean static permittivity, 1 to 10% in the polar one's, 2 to 7% in the tetragonal one's and 3 to 32% in e33."], "doubts": ["Some of these results are doubtful; see the notes after them."], "phases": {"polar orthorhombic (Pca2₁)": {"mean_static_permittivity": {"r²SCAN+rVV10": 23.6, "r²SCAN": 24.5, "PBEsol": 23.6, "LDA": 22.3, "HSE06": 22.6}, "static_permittivity_11_22_33": {"r²SCAN+rVV10": [20.5, 22.7, 27.5], "r²SCAN": [21.3, 23.6, 28.6], "PBEsol": [21.2, 24.3, 25.3], "LDA": [20.0, 23.1, 23.7], "HSE06": [20.0, 22.5, 25.1]}, "mean_optical_permittivity": {"r²SCAN+rVV10": 4.66, "r²SCAN": 4.63, "PBEsol": 5.07, "LDA": 5.09, "HSE06": 4.34}, "e33_C_per_m2": {"r²SCAN+rVV10": -1.14, "r²SCAN": -0.98, "PBEsol": -1.0, "LDA": -1.14, "HSE06": -0.85}, "e31_C_per_m2": {"r²SCAN+rVV10": -0.02, "r²SCAN": -0.1, "PBEsol": -0.55, "LDA": -0.48, "HSE06": -0.56}, "e32_C_per_m2": {"r²SCAN+rVV10": -1.51, "r²SCAN": -1.55, "PBEsol": -1.14, "LDA": -1.11, "HSE06": -1.17}, "e15_C_per_m2": {"r²SCAN+rVV10": 0.52, "r²SCAN": 0.53, "PBEsol": 0.23, "LDA": 0.25, "HSE06": 0.26}, "e24_C_per_m2": {"r²SCAN+rVV10": 0.7, "r²SCAN": 0.69, "PBEsol": 0.61, "LDA": 0.6, "HSE06": 0.57}, "d33_pm_per_V": {"r²SCAN+rVV10": -2.3, "r²SCAN": -1.6, "PBEsol": -1.9, "LDA": -2.4, "HSE06": -1.2}, "d31_pm_per_V": {"r²SCAN+rVV10": 4.5, "r²SCAN": 4.5, "PBEsol": 0.3, "LDA": 0.7, "HSE06": 0.1}, "d32_pm_per_V": {"r²SCAN+rVV10": -5.6, "r²SCAN": -6.0, "PBEsol": -2.7, "LDA": -2.4, "HSE06": -2.8}, "d15_pm_per_V": {"r²SCAN+rVV10": 10.5, "r²SCAN": 11.9, "PBEsol": 3.9, "LDA": 3.8, "HSE06": 4.5}, "d24_pm_per_V": {"r²SCAN+rVV10": 10.7, "r²SCAN": 11.0, "PBEsol": 8.7, "LDA": 8.1, "HSE06": 7.6}, "d33f_pm_per_V": {"r²SCAN+rVV10": -2.83, "r²SCAN": -2.37, "PBEsol": -2.77, "LDA": -3.08, "HSE06": -2.17}, "C11_C22_C33_GPa": {"r²SCAN+rVV10": [347, 366, 368], "r²SCAN": [329, 362, 368], "PBEsol": [338, 352, 352], "LDA": [371, 371, 367], "HSE06": [333, 372, 375]}, "C23_C13_C12_GPa": {"r²SCAN+rVV10": [131, 126, 156], "r²SCAN": [129, 118, 148], "PBEsol": [127, 120, 143], "LDA": [136, 135, 158], "HSE06": [130, 113, 138]}, "C44_C55_C66_GPa": {"r²SCAN+rVV10": [76, 59, 102], "r²SCAN": [74, 54, 98], "PBEsol": [72, 64, 94], "LDA": [77, 69, 101], "HSE06": [78, 62, 96]}, "Hill_bulk_and_shear_moduli_GPa": {"r²SCAN+rVV10": [211, 87], "r²SCAN": [204, 85], "PBEsol": [202, 87], "LDA": [218, 92], "HSE06": [203, 91]}, "gap_eV": {"r²SCAN+rVV10": 3.37, "r²SCAN": 3.42, "PBEsol": 2.91, "LDA": 2.91, "HSE06": 4.52}, "lattice_constants_A": {"r²SCAN+rVV10": [5.214, 5.04, 5.078], "r²SCAN": [5.231, 5.053, 5.094], "PBEsol": [5.209, 5.041, 5.078], "LDA": [5.16, 4.999, 5.033], "HSE06": [5.226, 5.06, 5.097]}, "what_explains_them_in_r²SCAN+rVV10": {"volume_per_cation_site_A3": 33.36, "density_g_per_cm3": 10.094, "by_element": {"Cd": {"coordination": 5.6, "bond_A": 2.269, "bader_charge_e": 1.32, "mean_born_charge_e": 2.5, "shift_against_O_pm_per_MV_per_cm": 1.36, "shift_against_O_pm_per_percent_of_strain": -1.28}, "Hf": {"coordination": 6.5, "bond_A": 2.123, "bader_charge_e": 2.72, "mean_born_charge_e": 5.14, "shift_against_O_pm_per_MV_per_cm": 0.99, "shift_against_O_pm_per_percent_of_strain": -0.87}, "O": {"coordination": 3.4, "bond_A": 2.13, "bader_charge_e": -1.36, "mean_born_charge_e": -2.56}}, "largest_shear_stress_that_the_held_shape_leaves_GPa": 1.5, "anions'_mean_polar_shift_A": 0.243, "vacancies'_and_guest_anions'_sites": [{"what": "anion vacancy", "bonded_sites": ["Cd", "Hf", "Hf"], "nearest_dopant_A": 2.2, "nearest_vacancy_A": 2.8}, {"what": "anion vacancy", "bonded_sites": ["Cd", "Hf", "Hf"], "nearest_dopant_A": 2.0, "nearest_vacancy_A": 3.0}, {"what": "anion vacancy", "bonded_sites": ["Cd", "Cd", "Hf", "Hf"], "nearest_dopant_A": 2.1, "nearest_vacancy_A": 2.8}], "effective_polar_frequency_per_cm": 277, "ions'_part_of_the_permittivity_33": {"linear": 22.9, "between fields of ±1 MV/cm": 22.3}, "with_the_ions_clamped": {"e33_C_per_m2": 0.51, "C33_GPa": 432}, "ions'_part_of_e33_C_per_m2": {"linear": -1.65, "between strains of ±0.5%": -1.66}}}, "tetragonal (P4₂/nmc)": {"mean_static_permittivity": {"r²SCAN+rVV10": 30.9, "r²SCAN": 29.6, "PBEsol": 31.2, "LDA": 27.9, "HSE06": 35.1}, "static_permittivity's_principal_values": {"r²SCAN+rVV10": [23.5, 28.7, 40.5], "r²SCAN": [24.0, 29.0, 35.8], "PBEsol": [25.1, 30.8, 37.5], "LDA": [23.7, 27.9, 32.0], "HSE06": [24.7, 32.3, 48.4]}, "mean_optical_permittivity": {"r²SCAN+rVV10": 4.67, "r²SCAN": 4.64, "PBEsol": 5.08, "LDA": 5.1, "HSE06": 4.35}, "Hill_bulk_and_shear_moduli_GPa": {"r²SCAN+rVV10": [212, 57]}, "gap_eV": {"r²SCAN+rVV10": 4.01, "r²SCAN": 4.08, "PBEsol": 3.46, "LDA": 3.49, "HSE06": 5.22}, "lattice_constants_A": {"r²SCAN+rVV10": [5.13, 5.087, 5.087], "r²SCAN": [5.146, 5.109, 5.104], "PBEsol": [5.128, 5.085, 5.087], "LDA": [5.08, 5.039, 5.043], "HSE06": [5.143, 5.107, 5.104]}, "share_of_Hf_and_Zr_with_eight_bonds_of_those_that_vacancies_allow": {"r²SCAN+rVV10": 0.5, "r²SCAN": 0.39, "PBEsol": 0.5, "LDA": 0.55, "HSE06": 0.5}, "what_explains_them_in_r²SCAN+rVV10": {"volume_per_cation_site_A3": 33.19, "density_g_per_cm3": 10.147, "by_element": {"Cd": {"coordination": 5.6, "bond_A": 2.281, "bader_charge_e": 1.35, "mean_born_charge_e": 2.53, "shift_against_O_pm_per_MV_per_cm": 2.69}, "Hf": {"coordination": 6.6, "bond_A": 2.131, "bader_charge_e": 2.73, "mean_born_charge_e": 5.17, "shift_against_O_pm_per_MV_per_cm": 1.67}, "O": {"coordination": 3.4, "bond_A": 2.14, "bader_charge_e": -1.36, "mean_born_charge_e": -2.58}}, "largest_shear_stress_that_the_held_shape_leaves_GPa": 1.7, "anions'_mean_tetragonal_shift_along_a_b_c_A": [0.21, 0.06, 0.0], "vacancies'_and_guest_anions'_sites": [{"what": "anion vacancy", "bonded_sites": ["Cd", "Hf", "Hf", "Hf"], "nearest_dopant_A": 2.1, "nearest_vacancy_A": 3.3}, {"what": "anion vacancy", "bonded_sites": ["Cd", "Hf", "Hf", "Hf"], "nearest_dopant_A": 2.1, "nearest_vacancy_A": 3.3}, {"what": "anion vacancy", "bonded_sites": ["Cd", "Hf", "Hf", "Hf"], "nearest_dopant_A": 2.1, "nearest_vacancy_A": 5.7}], "effective_polar_frequency_per_cm": 236, "ions'_part_of_the_permittivity_33": {"linear": 29.3, "between fields of ±1 MV/cm": 40.6}}}, "monoclinic (P2₁/c)": {"mean_static_permittivity": {"r²SCAN+rVV10": 17.2, "r²SCAN": 17.9, "PBEsol": 18.6, "LDA": 17.5, "HSE06": 17.0}, "static_permittivity's_principal_values": {"r²SCAN+rVV10": [14.9, 17.9, 19.0], "r²SCAN": [15.5, 18.4, 19.7], "PBEsol": [16.1, 19.1, 20.7], "LDA": [15.1, 18.1, 19.4], "HSE06": [15.0, 17.6, 18.5]}, "mean_optical_permittivity": {"r²SCAN+rVV10": 4.51, "r²SCAN": 4.48, "PBEsol": 4.89, "LDA": 4.92, "HSE06": 4.18}, "Hill_bulk_and_shear_moduli_GPa": {"r²SCAN+rVV10": [197, 89]}, "gap_eV": {"r²SCAN+rVV10": 3.56, "r²SCAN": 3.64, "PBEsol": 3.14, "LDA": 3.09, "HSE06": 4.74}, "lattice_constants_A": {"r²SCAN+rVV10": [5.291, 5.118, 5.171], "r²SCAN": [5.313, 5.138, 5.178], "PBEsol": [5.294, 5.121, 5.17], "LDA": [5.244, 5.075, 5.129], "HSE06": [5.319, 5.151, 5.178]}, "what_explains_them_in_r²SCAN+rVV10": {"angles_deg": [90.0, 90.0, 99.0], "volume_per_cation_site_A3": 34.58, "density_g_per_cm3": 9.739, "by_element": {"Cd": {"coordination": 5.3, "bond_A": 2.258, "bader_charge_e": 1.32, "mean_born_charge_e": 2.45, "shift_against_O_pm_per_MV_per_cm": 0.75}, "Hf": {"coordination": 6.5, "bond_A": 2.116, "bader_charge_e": 2.71, "mean_born_charge_e": 5.07, "shift_against_O_pm_per_MV_per_cm": 0.52}, "O": {"coordination": 3.3, "bond_A": 2.123, "bader_charge_e": -1.36, "mean_born_charge_e": -2.53}}, "largest_shear_stress_that_the_held_shape_leaves_GPa": 0.2, "vacancies'_and_guest_anions'_sites": [{"what": "anion vacancy", "bonded_sites": ["Cd", "Hf", "Hf"], "nearest_dopant_A": 2.1, "nearest_vacancy_A": 2.8}, {"what": "anion vacancy", "bonded_sites": ["Cd", "Hf", "Hf"], "nearest_dopant_A": 2.0, "nearest_vacancy_A": 2.8}, {"what": "anion vacancy", "bonded_sites": ["Cd", "Hf", "Hf"], "nearest_dopant_A": 2.1, "nearest_vacancy_A": 6.4}], "effective_polar_frequency_per_cm": 332, "ions'_part_of_the_permittivity_33": {"linear": 13.3, "between fields of ±1 MV/cm": 13.3}}}}, "changes": {"from": "HfO2, stress-free", "the polar phase's mean static permittivity": {"r²SCAN+rVV10": 2.7, "r²SCAN": 2.9, "PBEsol": 1.3, "LDA": 1.2, "HSE06": 1.8, "methods_agree_on_the_sign": "yes"}, "the polar phase's e33, in C/m²": {"r²SCAN+rVV10": 0.26, "r²SCAN": 0.29, "PBEsol": 0.34, "LDA": 0.33, "HSE06": 0.45, "methods_agree_on_the_sign": "yes"}, "the polar phase's d33 with its plane clamped, in pm/V": {"r²SCAN+rVV10": 0.59, "r²SCAN": 0.73, "PBEsol": 0.65, "LDA": 0.56, "HSE06": 0.94, "methods_agree_on_the_sign": "yes"}, "the tetragonal phase's mean static permittivity": {"r²SCAN+rVV10": -48.7, "r²SCAN": -92.5, "PBEsol": -54.2, "LDA": -28.3, "HSE06": -46.2, "methods_agree_on_the_sign": "yes"}, "the monoclinic phase's mean static permittivity": {"r²SCAN+rVV10": -0.1, "r²SCAN": 0.3, "PBEsol": 0.4, "LDA": 0.0, "HSE06": 0.0, "methods_agree_on_the_sign": "too close to tell"}}, "r²SCAN+rVV10_structure_of_the_polar_phase": {"cell_A": [[10.428, 0.0, 0.0], [0.0, 10.081, 0.0], [0.0, 0.0, 10.156]], "fractional_positions": {"Cd": "0.9859 0.0003 0.9897; 0.7542 0.4952 0.7488; 0.4935 0.5068 0.4983", "Hf": "0.9833 0.9913 0.5101; 0.0133 0.7530 0.7578; 0.0174 0.7597 0.2532; 0.9814 0.4858 0.9981; 0.9979 0.4830 0.4945; 0.0144 0.2583 0.7480; 0.0211 0.2556 0.2475; 0.7631 0.9820 0.7504; 0.7720 0.9924 0.2464; 0.7429 0.7640 0.0152; 0.7283 0.7777 0.4930; 0.7662 0.4918 0.2542; 0.7339 0.2554 0.0014; 0.7543 0.2386 0.4745; 0.4853 0.9897 0.9990; 0.4807 0.0052 0.5003; 0.4960 0.7578 0.7385; 0.5142 0.7599 0.2463; 0.4856 0.4887 0.0047; 0.5070 0.2477 0.7561; 0.5137 0.2638 0.2539; 0.2569 0.9879 0.7566; 0.2645 0.9913 0.2482; 0.2304 0.7548 0.0022; 0.2302 0.7602 0.5026; 0.2732 0.4890 0.7547; 0.2687 0.4917 0.2489; 0.2309 0.2581 0.0034; 0.2409 0.2622 0.5005", "O": "0.8571 0.8446 0.8715; 0.8749 0.8350 0.6242; 0.8697 0.8628 0.3779; 0.8757 0.8458 0.1362; 0.9217 0.5926 0.8293; 0.9198 0.6012 0.3466; 0.8152 0.5889 0.0762; 0.8768 0.3316 0.8793; 0.8718 0.3692 0.6123; 0.8770 0.3594 0.3678; 0.8818 0.3590 0.1274; 0.9323 0.0791 0.7761; 0.8037 0.0682 0.5620; 0.9224 0.1039 0.3382; 0.8140 0.0966 0.0807; 0.6135 0.8559 0.8702; 0.6182 0.8979 0.6208; 0.6165 0.8984 0.3747; 0.6333 0.8994 0.1232; 0.6386 0.6406 0.6249; 0.6761 0.6588 0.3349; 0.5743 0.6574 0.0712; 0.6123 0.3853 0.8667; 0.6329 0.3884 0.3873; 0.6318 0.3942 0.1285; 0.6753 0.1391 0.8330; 0.5770 0.1813 0.5733; 0.6777 0.1563 0.3122; 0.5598 0.1610 0.0703; 0.3627 0.8510 0.8728; 0.3781 0.8673 0.6225; 0.3658 0.8577 0.3771; 0.3872 0.8545 0.1223; 0.4466 0.5891 0.8291; 0.3329 0.6184 0.5978; 0.4293 0.5957 0.3036; 0.3182 0.5864 0.0664; 0.3674 0.3530 0.8790; 0.3872 0.3559 0.6323; 0.3658 0.3535 0.3706; 0.3816 0.3527 0.1256; 0.4292 0.0821 0.8207; 0.3188 0.0969 0.5768; 0.4333 0.0929 0.3227; 0.3171 0.0843 0.0670; 0.1205 0.8847 0.8742; 0.1283 0.8934 0.6270; 0.1131 0.8972 0.3795; 0.1420 0.8792 0.1365; 0.1789 0.6511 0.8263; 0.0606 0.6534 0.5780; 0.1775 0.6525 0.3348; 0.0648 0.6526 0.0792; 0.1193 0.3940 0.8752; 0.1391 0.3964 0.6259; 0.1219 0.3935 0.3743; 0.1334 0.3981 0.1262; 0.1776 0.1586 0.8226; 0.0626 0.1691 0.5617; 0.1847 0.1574 0.3238; 0.0745 0.1654 0.0812"}}, "notes_on_the_results": {"doubts": ["In every method the tetragonal cell has distorted with the cell's own period, and only 39 to 55% of the Hf and Zr that could have eight bonds keep them. That can halve its permittivity.", "The tetragonal phase's ions don't respond linearly to fields of ±1 MV/cm in r²SCAN+rVV10, so its linear values may hold only for much smaller ones."]}, "run_times": ["one phase's search with PET-MAD, and its r²SCAN+rVV10 relaxations in our DFT code, 6 runs (93 atoms): 828 to 4,546 s each on 8 vCPUs (AMD EPYC, Intel Xeon).", "r²SCAN+rVV10 relaxations and responses to fields and strains, for 3 phases, in our DFT code (93 atoms): 2,750 s on 16 vCPUs (AMD EPYC).", "the phases relaxed again in r²SCAN, in our DFT code, with steps from PET-MAD (93 atoms): 199 s on 8 vCPUs (AMD EPYC).", "r²SCAN relaxations and responses to fields and strains, for 3 phases, in our DFT code (93 atoms): 1,580 s on 16 vCPUs (AMD EPYC).", "the phases relaxed again in PBEsol, in our DFT code, with steps from PET-MAD (93 atoms): 105 s on 8 vCPUs (AMD EPYC).", "PBEsol relaxations and responses to fields and strains, for 3 phases, in our DFT code (93 atoms): 1,421 s on 16 vCPUs (AMD EPYC).", "the phases relaxed again in LDA, in our DFT code, with steps from PET-MAD (93 atoms): 109 s on 8 vCPUs (AMD EPYC).", "LDA relaxations and responses to fields and strains, for 3 phases, in our DFT code (93 atoms): 1,270 s on 16 vCPUs (AMD EPYC).", "HSE06 relaxations and responses to fields and strains, for 3 phases, in our DFT code (93 atoms): 473 s on one H200."]}